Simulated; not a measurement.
{"formula": "RbAuSe", "space_group": "Cmcm", "property": "orbital make-up of the electronic states", "method": {"name": "r²SCAN+rVV10, with Löwdin's projections of the states", "program": "our DFT code", "known_error": "In our tests on 61 crystals, our DFT code and VASP agreed within 0.05 eV on a centre and 1 point on a share nine times in ten, but another choice of orbitals often changes a share by 10 to 60% of itself, and typically moves a centre by 0.1 eV, or by 0.3 for an early metal's d and 0.7 for a metal's p."}, "notes": ["Our DFT code projects the states on free atoms' orbitals, made orthogonal by Löwdin's method, and our own script averages over energy, so counts and shares are approximate.", "A shell's centre is the mean energy of the middle 80% of its filled states, over all its element's atoms, and its marks are the means around their 10% and 90% points. Its count includes its share of the bonds, so a formally empty shell has one too.", "Energies are from the valence-band top, and states are counted down to −12 eV, or −17 for Rb 4p and Se 4p. A shell may have gaps between its marks, so its centre is a mean and needn't be a level. Weight in a distant band can pull a mark far out, and the centre too.", "The shares of the highest filled and the lowest empty state are means over any states that are degenerate with them. Those within 0.3 eV can differ, since a flatter band nearby can outweigh that state.", "These states are calculated without spin–orbit coupling, which would split Au 5d, Rb 4p and Se 4p.", "The remaining notes are on the crystal's structure and ground state.", "The gap in r²SCAN+rVV10 is typically 20 to 30% too narrow, by our tests.", "With spin–orbit coupling a gap in r²SCAN+rVV10 is usually too narrow, so it needn't be nearer the real one than the gap without."], "caution": "Some of these results are doubtful; see the notes after them.", "structure": {"cell": {"a": 6.719, "b": 8.348, "c": 6.688}, "sites": [["Rb", "4c", 0, 0.3686, 0.25], ["Au", "4a", 0, 0, 0], ["Se", "4c", 0, 0.788, 0.25]], "relaxed_in": "r²SCAN+rVV10", "starting_structure": "a measured one from the Crystallography Open Database"}, "values": {"filled_shells": {"Rb 4p": {"electrons_per_atom": 6.0, "centre_eV": -11.11, "lower_mark_eV": -11.3, "upper_mark_eV": -10.9}, "Au 5d": {"electrons_per_atom": 9.6, "centre_eV": -3.38, "lower_mark_eV": -4.8, "upper_mark_eV": -2.1}, "Se 4p": {"electrons_per_atom": 4.9, "centre_eV": -2.41, "lower_mark_eV": -5.3, "upper_mark_eV": -0.6}}, "shares_within_0.3_eV_of_the_valence_band_top_percent": {"Se 4p": 75, "Au 5d": 21, "the rest": 4}, "shares_within_0.3_eV_of_the_conduction_band_bottom_percent": {"Se 4p": 13, "Au 5d": 8, "the rest": 78}, "shares_of_the_highest_filled_state_percent": {"Se 4p": 79, "Au 5d": 19, "the rest": 2}, "shares_of_the_lowest_empty_state_percent": {"Se 4p": 9, "Au 5d": 8, "the rest": 84}}, "ground_state": {"method": "r²SCAN+rVV10", "program": "our DFT code", "energy_above_hull_meV_per_atom": 0, "magnetic_order": "none"}, "notes_on_the_results": {"notes": ["The highest energy at which Rb 4p holds most of the states is −10.82 eV, and the next band begins 5.10 eV above that.", "The rest of the states lies in shells that aren't named, such as most elements' outer s, or in no orbital, as between the atoms. At the conduction-band bottom it is so large that the named shells are a poor description. Most metals' empty p shells aren't projected on, so their neighbours' counts and shares take in part of that weight."]}, "run_times": {"this_property": ["Our DFT code, r²SCAN+rVV10 single point with density of states (6 atoms, 100 k-points, 1,089-point k-mesh for the density of states): 11 s on 16 vCPUs (AMD EPYC)."]}}